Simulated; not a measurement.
{"formula": "La2AlCrO6", "space_group": "C2/m", "property": "infrared spectrum", "method": {"name": "r²SCAN+U (U = 1 eV on Cr), from the harmonic vibrations at Γ and the Born charges, with those charges from Berry phases, and with the electronic permittivity in HSE06", "program": "dft", "known_error": "In our tests of r²SCAN on 200 measured infrared and Raman lines of 41 crystals, half of the frequencies were within 1.6% and nine in ten within 7%, soft ones worst, but no intensity was compared with a measurement; none of those tests was on a magnet."}, "notes": ["By symmetry, the optical modes are 7Ag + 5Bg, seen in Raman spectra alone; and 6Au + 9Bu, seen in infrared spectra alone.", "Only a few kinds of bond are examined in naming a mode's motion, so it may also stretch others.", "The magnetic order has less symmetry than the atoms, and the modes are averaged over its domains, so any splitting that it causes is left out.", "The lines are at their harmonic, transverse frequencies. Stability away from Γ wasn't calculated. Intensities are areas, averaged over directions and for a mole of the formula as it's written. A relative one has the largest as 100, and is null where symmetry forbids the line. Brackets give the direction of the field that is absorbed. Only the main shares of the kinetic energy are given.", "The remaining notes are on the crystal's structure and ground state.", "In our tests on oxides, the gap in r²SCAN with a U missed measured ones by 0.5 eV on average, and was about as often too wide as too narrow.", "r²SCAN+U can choose the wrong magnetic order, or give one to a crystal that really has none."], "caution": "Some of these results are doubtful; see the notes after them.", "values": {"infrared_active_lines": 15, "strongest_line_cm-1": 397, "its_intensity_km_per_mol": 1256, "total_intensity_km_per_mol": 9648, "highest_polar_longitudinal_frequency_cm-1": 736, "lines": [{"frequency_cm-1": 48, "symmetry": "Bg", "relative_intensity": null, "raman_active": true, "kinetic_energy": "O 100%"}, {"frequency_cm-1": 81, "symmetry": "Bg", "relative_intensity": null, "raman_active": true, "kinetic_energy": "O 91%"}, {"frequency_cm-1": 140, "symmetry": "Ag", "relative_intensity": null, "raman_active": true, "kinetic_energy": "La 100%"}, {"frequency_cm-1": 141, "symmetry": "Bg", "relative_intensity": null, "raman_active": true, "kinetic_energy": "La 90%"}, {"frequency_cm-1": 151, "symmetry": "Ag", "relative_intensity": null, "raman_active": true, "kinetic_energy": "La 95%"}, {"frequency_cm-1": 154, "symmetry": "Au (∥ b)", "relative_intensity": 76, "raman_active": false, "kinetic_energy": "O 43%, La 37%"}, {"frequency_cm-1": 169, "symmetry": "Bu (⊥ b)", "relative_intensity": 67, "raman_active": false, "kinetic_energy": "O 39%, La 38%, Cr 17%"}, {"frequency_cm-1": 185, "symmetry": "Bu (⊥ b)", "relative_intensity": 70, "raman_active": false, "kinetic_energy": "La 38%, O 37%, Cr 18%"}, {"frequency_cm-1": 233, "symmetry": "Ag", "relative_intensity": null, "raman_active": true, "kinetic_energy": "O 95%"}, {"frequency_cm-1": 278, "symmetry": "Au (∥ b)", "relative_intensity": 0, "raman_active": false, "kinetic_energy": "O 98%"}, {"frequency_cm-1": 308, "symmetry": "Au (∥ b)", "relative_intensity": 0, "raman_active": false, "kinetic_energy": "O 100%"}, {"frequency_cm-1": 363, "symmetry": "Bu (⊥ b)", "relative_intensity": 22, "raman_active": false, "kinetic_energy": "O 84%"}, {"frequency_cm-1": 373, "symmetry": "Au (∥ b)", "relative_intensity": 90, "raman_active": false, "kinetic_energy": "Cr 54%, O 43%"}, {"frequency_cm-1": 378, "symmetry": "Bu (⊥ b)", "relative_intensity": 95, "raman_active": false, "kinetic_energy": "Cr 53%, O 44%"}, {"frequency_cm-1": 397, "symmetry": "Bu (⊥ b)", "relative_intensity": 100, "raman_active": false, "kinetic_energy": "O 58%, Cr 41%"}, {"frequency_cm-1": 424, "symmetry": "Bg", "relative_intensity": null, "raman_active": true, "kinetic_energy": "O 99%"}, {"frequency_cm-1": 438, "symmetry": "Ag", "relative_intensity": null, "raman_active": true, "kinetic_energy": "O 100%"}, {"frequency_cm-1": 447, "symmetry": "Bu (⊥ b)", "relative_intensity": 42, "raman_active": false, "kinetic_energy": "Al 83%", "motion": "stretches Al–O"}, {"frequency_cm-1": 451, "symmetry": "Bu (⊥ b)", "relative_intensity": 43, "raman_active": false, "kinetic_energy": "Al 83%", "motion": "stretches Al–O"}, {"frequency_cm-1": 452, "symmetry": "Au (∥ b)", "relative_intensity": 35, "raman_active": false, "kinetic_energy": "Al 85%", "motion": "stretches Al–O"}, {"frequency_cm-1": 456, "symmetry": "Ag", "relative_intensity": null, "raman_active": true, "kinetic_energy": "O 100%"}, {"frequency_cm-1": 535, "symmetry": "Ag", "relative_intensity": null, "raman_active": true, "kinetic_energy": "O 100%", "motion": "stretches Cr–O and Al–O"}, {"frequency_cm-1": 536, "symmetry": "Bg", "relative_intensity": null, "raman_active": true, "kinetic_energy": "O 100%", "motion": "stretches Cr–O and Al–O"}, {"frequency_cm-1": 603, "symmetry": "Au (∥ b)", "relative_intensity": 49, "raman_active": false, "kinetic_energy": "O 91%", "motion": "stretches Cr–O and Al–O"}, {"frequency_cm-1": 605, "symmetry": "Bu (⊥ b)", "relative_intensity": 43, "raman_active": false, "kinetic_energy": "O 92%", "motion": "stretches Cr–O and Al–O"}, {"frequency_cm-1": 625, "symmetry": "Bu (⊥ b)", "relative_intensity": 37, "raman_active": false, "kinetic_energy": "O 93%", "motion": "stretches Cr–O and Al–O"}, {"frequency_cm-1": 757, "symmetry": "Ag", "relative_intensity": null, "raman_active": true, "kinetic_energy": "O 100%", "motion": "stretches Cr–O and Al–O"}]}, "structure": {"cell": {"a": 9.405, "b": 5.421, "c": 5.466, "beta": 125.47}, "sites": [["La", "4i", 0.2501, 0, 0.7532], ["Al", "2a", 0, 0, 0], ["Cr", "2d", 0, 0.5, 0.5], ["O", "4i", 0.2449, 0, 0.304], ["O", "8j", 0.0312, 0.2455, 0.7866]], "relaxed_in": "r²SCAN+U (U = 1 eV on Cr)", "starting_structure": "a calculated one from the Alexandria database"}, "ground_state": {"method": "r²SCAN+U", "program": "dft", "energy_above_hull_meV_per_atom": 5, "magnetic_order": "antiferromagnetic"}, "notes_on_the_results": {"notes": ["Those differ slightly, which adds to the error of any difference between the runs, and can by itself fail a check.", "The field's k-mesh was a little too coarse. So HSE06's response is corrected by half of the change that PBEsol+U shows from that mesh to a converged one, since HSE06's electronic permittivity changed by about that share in our tests. Uncorrected, the mean electronic permittivity is 4.47. In our tests HSE06's electronic permittivity was 5% below the measured one in MnO, and 7 to 25% below PBEsol+U's in four oxides.", "The second strongest line, at 378 cm⁻¹, is 95% as strong as the strongest, so a small error could make them change places.", "The Born charges, as means over directions and each element's atoms, are 4.38 for La, 3.44 for Al, 2.94 for Cr and −2.52 for O.", "The remaining notes are on the crystal's structure and ground state.", "The crystal's relaxation began in space group P2_1/c with 20 atoms in the primitive cell, and ended within 0.03 Å of the higher symmetry of space group C2/m.", "In its magnetic order, a distortion shifts atoms by up to 0.01 Å, which is averaged out in the structure that is given."]}, "run_times": {"this_property": ["r²SCAN+U finite-difference Γ-point phonons with their ground state (20 atoms, 36 k-points, spin-polarised): 4.8 min on 16 vCPUs (Intel Xeon).", "r²SCAN+U single point with Berry-phase polarisation, 31 runs (20 atoms, 75 k-points, spin-polarised): 6 to 69 s each on 16 vCPUs, summing to 15 min.", "HSE06 single point (20 atoms, 12 k-points, spin-polarised): 24 s on 16 vCPUs (Intel Xeon).", "HSE06 DFPT permittivity and Born charges with their ground state (20 atoms, 12 k-points, spin-polarised): 10 min on 16 vCPUs (AMD EPYC).", "PBEsol+U single point, 3 runs (spin-polarised): from 9 s (40 atoms, 3×3×3 k-mesh) to 28 s (40 atoms, 90 k-points) on 16 vCPUs, summing to 53 s.", "PBEsol+U single point with band energies, 2 runs (20 atoms, 192 k-points, spin-polarised): 25 s (bands at 154 k-points) and 25 s (bands at 40 k-points) on 16 vCPUs (Intel Xeon).", "PBEsol+U DFPT permittivity and Born charges with their ground state (20 atoms, 12 k-points, spin-polarised): 63 s on 16 vCPUs (Intel Xeon).", "PBEsol+U DFPT permittivity and Born charges with their ground state (20 atoms, 64 k-points, further k-points of its own for the field's response, spin-polarised): 52 s on 16 vCPUs (Intel Xeon).", "Together these used 9.1 vCPU-hours."]}}